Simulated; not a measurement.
{"formula": "BaPd2AsP", "space_group": "I4/mmm", "property": "optical response and colour of a metal", "method": {"name": "r²SCAN", "program": "dft", "known_error": "In our tests on 21 metals, its reflectance near 633 nm missed the measured one by 4 percentage points in the median, but by 19 to 28 in copper, TiN and AuAl₂, and in an earlier test by 38 in VN."}, "notes": ["The spectrum is that of independent particles, without local fields or spin–orbit coupling. The free electrons' damping isn't calculated, but taken as 0.1 eV. The transitions between bands are smeared by 0.1 eV, and their lifetimes, which would smooth peaks and dips, are left out.", "A reflectance is a flat surface's at normal incidence, and the colour is that of its mirror reflection in daylight. They and ε are means over polarisations. The film is free-standing and has that mean ε, and the sunlight is AM1.5G. The sphere is far smaller than the wavelength, and a value for a range is a mean over photon energy. The dip is the lowest clear local minimum from 390 to 750 nm, and its place is only rough.", "The lowest plasmon is taken as the first energy at which ε₁ rises through zero with an ε₂ under 2, or under 5 if that zero is sharp. The strongest peak of energy loss can lie far higher. Over 8 eV ε₁ often grazes zero, so the plasmon can be many eV wide, and another zero could have counted. Its energy hasn't been tested against measurement."], "structure": {"cell": {"a": 4.474, "c": 20.523}, "sites": [["Ba", "4e", 0, 0, 0.1275], ["Pd", "4c", 0, 0.5, 0], ["Pd", "4e", 0, 0, 0.2964], ["As", "4e", 0, 0, 0.4333], ["P", "4d", 0, 0.5, 0.25]], "relaxed_in": "r²SCAN", "starting_structure": "a calculated one, made by putting other elements into a structure from the Materials Project or the Crystallography Open Database and relaxing it with the learned potential PET-OMat"}, "values": {"unscreened_plasma_energy_of_free_electrons_eV": 4.32, "least_unscreened_plasma_energy_over_polarisations_eV": 2.56, "polarisation_of_plasmon_and_onset": "across c", "lowest_plasmon_eV": 12.75, "interband_onset_eV": null, "reflectance_percent": {"450 nm": 34, "550 nm": 40, "633 nm": 41, "650 nm": 41}, "permittivity_at_633_nm": {"ε1": 0.94, "ε2": 9.8}, "dip_in_reflectance": {"wavelength_nm": 460, "reflectance_percent": 33}, "interband_ε2": {"0.5 eV": 32, "0.75 eV": 19, "1 eV": 14, "1.25 eV": 15, "1.5 eV": 11, "2 eV": 9.6, "3 eV": 10, "5 eV": 6.7}, "colour_CIELAB": {"L*": 69, "a*": -1, "b*": 7, "C*": 7}, "sunlight_absorbed_by_an_opaque_piece_percent": 49, "daylight_through_a_10_nm_film_percent": 43, "width_of_hyperbolic_range_eV": 0.0, "absorption_of_a_small_sphere_in_water_um2_per_um3": {"400 to 700 nm": 21, "700 to 1350 nm": 10}, "mean_interband_ε2_from_800_to_2500_nm": 17}, "ground_state": {"method": "r²SCAN", "program": "dft", "energy_above_hull_meV_per_atom": 15, "magnetic_order": "none"}, "notes_on_the_results": {"notes": ["The free electrons' plasma energy is 4.32 eV (5.0 across c and 2.6 along c). The plasmon is given for light polarised across c, where the crystal conducts best. That polarisation's ε₁ first rises through zero at 2.47 eV, but with an ε₂ of 7.5 that is too damped to count as a plasmon. The lowest zero that is sharp, or has little loss, is the plasmon at 12.75 eV.", "Up to 8 eV, the mean ε₂ of the transitions between bands has a local peak of 10 at 3.0 eV. For light polarised across c, the ε₂ of the transitions between bands is already over 1 at 0.3 eV, the lowest energy that is looked at, so no onset is given. A clear window, in which it stays under 1 just above the plasmon, is looked for only where the plasmon lies under 5 eV.", "At 633 nm, by axis, ε is −0.61 + 10i across c and 4.0 + 9.5i along c. Depending on the polarisation, it reflects 44% across c and 36% along c, a contrast of 8 points.", "The absorption of a small sphere of it in water has no strong, clear peak between 0.5 and 5 eV, but rises to 46 μm² per μm³ by 5 eV. The sphere's plasmon needs ε₁ near −3.5 and a small ε₂.", "From 1.67 eV to 2.47 eV, ε₁ is negative for one polarisation and positive for another, and that is the widest of several such stretches. But to count as hyperbolic it has to be larger in size than ε₂ in both, and no such range is 0.05 eV wide. Within that stretch it comes nearest at 1.73 eV, where ε is −1.8 + 11i across c and 1.5 + 8.4i along c."]}, "run_times": {"this_property": ["r²SCAN single point with independent-particle optics (10 atoms, 400 k-points, 200-point k-mesh for the optics, 156 bands, k·p interpolation between the k-points): 88 s on 4 vCPUs (AMD EPYC)."]}}